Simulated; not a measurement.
{"layers_of": "MeCp", "formula": "C6H7", "series": "Only the coverage changes.", "abbreviations": {"MeCp": "methylcyclopentadienyl, C6H7"}, "face": "ZrSi₂(021)", "about": "Part of a network of reactions for the thermal atomic layer deposition of ZrSi2 on itself. The slab was cut from the crystal at rev-vdW-DF2's lattice (a = 3.698, b = 14.789, c = 3.674 Å), and is 8.9 Å thick, with its lowest 56% of atoms held and Si outermost. In rev-vdW-DF2 it had the lowest surface energy, by only 2.8%, of 36 endings of 9 low-index faces that aren't polar, each in its smallest cell, at chemical potentials midway between those of the film's equilibria with its two neighbouring solids. In rev-vdW-DF2's tests of this slab with Cl, CO and an adatom, a finer k-mesh than the energies' moved an energy of adsorption by up to 0.02 eV (1.3%), a wider cell (where the site was the same) by 0.03 eV (2.3%), and more held layers by 0.10 eV (7.1%), where the percentages are of those energies' mean size. By rev-vdW-DF2's static energies this ending would take up more Si even at the film's Si-poor limit, so a lone fragment here binds to a face that would probably be partly covered.", "method": "Plane-wave PAW DFT in our DFT code. rev-vdW-DF2 made the structures and vibrations, from starts that learned potentials proposed, and r²SCAN+rVV10, optB88-vdW and RPBE are single points on those structures. optB88-vdW is close kin to rev-vdW-DF2, so their agreement shows little. RPBE has no dispersion, so it binds large fragments too weakly, to the slab and to each other. A star marks what is adsorbed. Energies are electronic, with no zero-point energy unless they say so. PET-MAD ran with D3 dispersion. The slab is Zr18Si36, with its lowest 30 atoms held, in a cell of 0.92 nm² by 27.5 Å, with a dipole correction. Its k-mesh is 2×2 shifted for structures and 3×3 for energies, which are extrapolated from a Gaussian smearing of 0.2 eV. Each energy had a search for lower electronic states. rev-vdW-DF2's also tested for a magnet, and the other methods have spin only where it found one. Each layer is the lowest that was found with every copy whole and touching the slab, and with no atom of the slab over about 1.8 Å from its site. It has to repeat with the cell, so an order that doesn't fit is missed. Copies may not come within bonding distance, of about 1.25 single bonds, except by metal, Si or B atoms, or as bare P. Nothing here tests a layer against breaking up, or against a compound of the film. The cell holds only a few copies, and some counts can't pack evenly in it. So where the binding jumps, and by how much, depends on the cell as well as on the ligand. ", "known_errors": ["Against 9 binding energies of H, O and small molecules on Ru, Rh and Ir, derived from measurements, the mean absolute error was 0.33 eV (29% of the mean size) in rev-vdW-DF2, 0.49 (43%) in r²SCAN+rVV10, 0.33 (29%) in optB88-vdW and 0.29 (25%) in RPBE. In rev-vdW-DF2, all of them were too strong. RPBE's error is mostly that of NH₃ and two alkanes, which it binds too weakly or not at all. In rev-vdW-DF2, 7 differences between them of over 0.2 eV (0.61 on average) were 25% off, and 100% had the right sign. So rev-vdW-DF2 missed our pass mark (0.2 eV and 25%, with differences under 50% off and 85% right in sign). Trends between faces are barely tested. No measured case had a halogen, a precursor or a large ligand, or was on Mo or a compound.", "Against the 7 densest layers seen in vacuum on Ru and Rh, the mean absolute error was 0.10 of a layer (17% of the mean size) in rev-vdW-DF2, 0.14 (23%) in r²SCAN+rVV10, 0.10 (17%) in optB88-vdW and 0.08 (14%) in RPBE. Ours end where one more molecule binds by under 30 kT, partly at assumed temperatures, and Cl's and Br's were 56% and 31% too dense in rev-vdW-DF2, though slow sticking may limit the measured ones. Against 2 measured falls of binding with coverage on Ru, the mean absolute error was 0.18 eV (41% of the mean size) in rev-vdW-DF2, 0.15 (34%) in r²SCAN+rVV10, 0.18 (40%) in optB88-vdW and 0.07 (16%) in RPBE. So rev-vdW-DF2 met our pass mark (20% in the layers, and 0.2 eV and 50% in the falls). No measured case was of a large ligand, or on Mo or a compound.", "For 42 random fragments and faces, a search twice as long from another seed differed by 0.010 eV a copy on average over 216 counts (4% of their mean change with coverage), and 0.24 at worst, where no atom of the slab had moved by over 0.8 Å. Where one had, it was 0.037 eV a copy on average over 69 counts (11% of their mean change with coverage), and 0.23 at worst.", "In 54 random cases with no spin in the narrower cells, VASP's r²SCAN+rVV10 gave the changes in a copy's mean energy with coverage within 0.011 eV of this program's on average (2.4% of their mean size), and 0.05 eV at worst."], "search": "At each count the learned potential PET-MAD began 80 to 96 relaxations, of ordered and random arrangements and of changes to the lowest. Another learned potential also ranked the lowest, with short anneals. DFT relaxed up to 5 of each count, and a lower one may exist.", "reaction": "6 CH4(g) → (MeCp)* + 8.5 H2(g)", "how_to_read": "A further copy's energy is the mean for those added since the row before. Structures have z from the clean slab's highest atom, and leave out H. Distances between copies leave out H.", "clean_face_in_rev-vdW-DF2": {"sides_Å": [[9.95, 0.0], [-3.76, 9.21]], "repeats_of_its_smallest_cell": 3, "work_function_eV": 4.95, "highest_atoms_Å": "Si 7.22 1.83 -2.34; Si -0.66 4.90 -2.34; Si 1.40 7.97 -2.34; Si 4.32 6.01 -1.93; Si -3.57 9.08 -1.93; Si 2.26 2.94 -1.93; Zr 6.62 4.46 -1.29; Zr -1.27 7.53 -1.29; Zr 4.56 1.40 -1.29; Zr -0.40 2.49 -1.06; Zr 1.67 5.56 -1.06; Zr 3.73 8.63 -1.06; Si 3.88 4.08 -0.41; Si 5.93 7.15 -0.41; Si 1.81 1.01 -0.41; Si 7.02 1.96 0.00; Si -0.86 5.03 0.00; Si 1.20 8.10 0.00"}, "layers": [{"copies": 1, "per_nm²": 1.1, "each_further_copy_eV": {"rev-vdW-DF2": 5.39, "r²SCAN+rVV10": 6.14, "optB88-vdW": 5.34, "RPBE": 7.21, "range": "1.87 eV, 31% of their mean size (0.80 eV without RPBE)", "signs": "agree"}, "in_rev-vdW-DF2": {"copies_by_their_bonds": {"C to 1 Si; C to 1 Zr": 1}, "bonds_to_the_slab_Å": {"C–Si": "1.98", "C–Zr": "2.80"}, "mean_bader_charge_e": -0.64, "work_function_eV": 4.3, "largest_move_of_a_slab_atom_Å": 0.22, "structure_Å": "C 5.76 10.63 2.84; C 5.52 9.27 2.29; C 6.45 8.31 2.00; C 5.80 7.12 1.42; C 4.35 7.45 1.47; C 4.21 8.73 1.96"}}, {"copies": 2, "per_nm²": 2.2, "each_further_copy_eV": {"rev-vdW-DF2": 5.78, "r²SCAN+rVV10": 6.55, "optB88-vdW": 5.67, "RPBE": 7.74, "range": "2.07 eV, 32% of their mean size (0.88 eV without RPBE)", "signs": "agree"}, "mean_of_all_copies_eV": {"rev-vdW-DF2": 5.58, "r²SCAN+rVV10": 6.34, "optB88-vdW": 5.5, "RPBE": 7.47}, "in_rev-vdW-DF2": {"copies_by_their_bonds": {"C to 1 Si; C to 1 Zr": 2}, "bonds_to_the_slab_Å": {"C–Si": "1.99 to 2.00", "C–Zr": "2.76 to 2.89"}, "to_the_nearest_other_copy_Å": "3.49", "mean_bader_charge_e": -0.64, "work_function_eV": 3.81, "largest_move_of_a_slab_atom_Å": 0.23, "structure_Å": "C 4.52 10.52 3.05; C 5.20 9.32 2.47; C 4.64 8.34 1.68; C 5.66 7.31 1.38; C 6.87 7.78 2.09; C 6.58 8.97 2.70; C 3.85 1.80 2.50; C 3.15 3.07 2.14; C 1.86 3.44 2.43; C 1.65 4.81 2.05; C 2.82 5.30 1.49; C 3.82 4.20 1.46"}}, {"copies": 3, "per_nm²": 3.3, "each_further_copy_eV": {"rev-vdW-DF2": 6.41, "r²SCAN+rVV10": 7.24, "optB88-vdW": 6.21, "RPBE": 8.11, "range": "1.90 eV, 27% of their mean size (1.03 eV without RPBE)", "signs": "agree"}, "mean_of_all_copies_eV": {"rev-vdW-DF2": 5.86, "r²SCAN+rVV10": 6.64, "optB88-vdW": 5.74, "RPBE": 7.68}, "in_rev-vdW-DF2": {"copies_by_their_bonds": {"C to 1 Si": 2, "C to 1 Si; C to 1 Zr": 1}, "bonds_to_the_slab_Å": {"C–Si": "1.97 to 2.01", "C–Zr": "2.78"}, "to_the_nearest_other_copy_Å": "3.27 to 3.46", "mean_bader_charge_e": -0.62, "work_function_eV": 3.85, "largest_move_of_a_slab_atom_Å": 0.24, "structure_Å": "C 5.81 5.57 4.32; C 7.09 5.48 3.55; C 7.43 4.57 2.59; C 8.80 4.84 2.10; C 9.23 6.02 2.88; C 8.21 6.40 3.71; C 3.02 9.59 3.01; C 4.22 8.99 2.35; C 4.26 7.82 1.61; C 5.68 7.46 1.36; C 6.44 8.56 1.98; C 5.57 9.46 2.54; C 2.88 1.44 3.78; C 3.01 2.64 2.89; C 4.05 2.94 2.06; C 3.80 4.23 1.38; C 2.49 4.66 1.92; C 2.05 3.72 2.81"}}, {"copies": 4, "per_nm²": 4.4, "each_further_copy_eV": {"rev-vdW-DF2": 6.83, "r²SCAN+rVV10": 7.65, "optB88-vdW": 6.66, "RPBE": 8.92, "range": "2.26 eV, 30% of their mean size (0.99 eV without RPBE)", "signs": "agree"}, "mean_of_all_copies_eV": {"rev-vdW-DF2": 6.1, "r²SCAN+rVV10": 6.89, "optB88-vdW": 5.97, "RPBE": 7.99}, "in_rev-vdW-DF2": {"copies_by_their_bonds": {"C to 1 Si": 3, "C to 1 Si and 1 Zr; H to 1 Zr": 1}, "bonds_to_the_slab_Å": {"C–Si": "1.98 to 2.01", "C–Zr": "2.73", "H–Zr": "2.13"}, "to_the_nearest_other_copy_Å": "3.18 to 3.19", "mean_bader_charge_e": -0.62, "work_function_eV": 3.8, "largest_move_of_a_slab_atom_Å": 0.21, "structure_Å": "C 1.37 6.32 4.94; C 0.77 6.96 3.73; C -0.51 6.62 3.13; C -0.74 7.44 2.07; C 0.41 8.34 1.89; C 1.31 8.00 3.01; C 6.72 8.35 4.59; C 5.99 8.02 3.33; C 4.84 7.13 3.25; C 4.37 7.10 1.97; C 5.21 7.98 1.12; C 6.21 8.53 2.09; C 0.62 3.13 3.54; C 1.88 3.25 2.75; C 2.31 4.29 1.96; C 3.68 3.98 1.45; C 3.98 2.66 2.04; C 2.92 2.25 2.79; C 5.87 4.21 4.83; C 6.54 3.33 3.83; C 6.74 1.90 4.02; C 7.38 1.38 2.94; C 7.62 2.46 1.96; C 7.06 3.67 2.61"}}, {"copies": 5, "per_nm²": 5.5, "each_further_copy_eV": {"rev-vdW-DF2": 8.12, "r²SCAN+rVV10": 8.98, "optB88-vdW": 8.01, "RPBE": 10.78, "range": "2.77 eV, 31% of their mean size (0.97 eV without RPBE)", "signs": "agree"}, "mean_of_all_copies_eV": {"rev-vdW-DF2": 6.51, "r²SCAN+rVV10": 7.31, "optB88-vdW": 6.38, "RPBE": 8.55}, "in_rev-vdW-DF2": {"copies_by_their_bonds": {"C to 1 Si": 3, "C to 1 Si; H to 1 Zr": 1, "C to 1 Si and 1 Zr; H to 1 Zr": 1}, "bonds_to_the_slab_Å": {"C–Si": "1.98 to 2.03", "C–Zr": "2.79", "H–Zr": "2.19 to 2.25"}, "to_the_nearest_other_copy_Å": "2.85 to 3.08", "mean_bader_charge_e": -0.63, "work_function_eV": 3.66, "largest_move_of_a_slab_atom_Å": 0.3, "structure_Å": "C -2.43 5.41 5.01; C -1.69 5.58 3.71; C -0.32 5.18 3.54; C 0.14 5.64 2.34; C -1.00 6.25 1.61; C -2.12 6.18 2.56; C 1.31 1.63 5.05; C 1.44 1.83 3.57; C 1.08 0.97 2.57; C 1.19 1.68 1.24; C 1.79 2.99 1.63; C 1.93 3.05 2.97; C 4.92 8.28 4.79; C 4.89 7.64 3.44; C 4.70 6.22 3.22; C 4.61 5.98 1.89; C 4.74 7.27 1.14; C 4.92 8.26 2.23; C 1.09 7.25 5.48; C 1.00 7.92 4.16; C -0.06 8.84 3.77; C 0.19 9.32 2.53; C 1.42 8.69 2.00; C 1.84 7.79 3.10; C 5.22 2.22 5.09; C 6.03 2.43 3.86; C 7.49 2.38 3.84; C 7.94 2.73 2.61; C 6.77 2.97 1.72; C 5.60 2.76 2.61"}}], "denser_layers": "With 6 copies PET-MAD's relaxations left no such layer: two copies came within bonding distance (25 starts); a copy rose out of contact with the slab (7 starts). DFT didn't try that count. So the last row is where the search ended, and a real layer may saturate before or after it.", "whether_the_methods_agree_on_further_copies": {"margin_eV": 0.05, "on_each_member's_sign": {"agree": 5, "disagree": 0}, "on_each_pair's_order": {"agree": 10, "disagree": 0}}, "run_times": ["a search for a fragment's layers with the learned potential PET-MAD (145 atoms): 4,452 s on 16 vCPUs (AMD EPYC).", "anneals by molecular dynamics, and relaxations with a learned potential, and not DFT, 5 runs (67 to 119 atoms): 123 to 145 s each on one shared H100.", "relaxations with a learned potential, and not DFT, 5 runs (67 to 119 atoms): 2 s each on one shared H100.", "rev-vdW-DF2 relaxation of a slab in our DFT code, 23 runs (54 to 119 atoms): 18 to 694 s each on 16 vCPUs (AMD EPYC, Intel Xeon).", "rev-vdW-DF2 single point on a slab in our DFT code, with a search for lower electronic states, 7 runs (54 to 119 atoms): 10 to 526 s each on 16 vCPUs (AMD EPYC, Intel Xeon).", "r²SCAN+rVV10 single point on a slab in our DFT code, with a search for lower electronic states, 6 runs (54 to 119 atoms): 104 to 227 s each on 16 vCPUs (AMD EPYC, Intel Xeon).", "optB88-vdW single point on a slab in our DFT code, with a search for lower electronic states, 6 runs (54 to 119 atoms): 36 to 107 s each on 16 vCPUs (AMD EPYC, Intel Xeon).", "RPBE single point on a slab in our DFT code, with a search for lower electronic states, 6 runs (54 to 119 atoms): 21 to 114 s each on 16 vCPUs (AMD EPYC, Intel Xeon)."]}